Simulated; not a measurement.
{"formula": "Ba3Ir2O7", "space_group": "I4/mmm", "property": "magnetocrystalline anisotropy and orbital moments", "method": {"name": "r²SCAN with spin–orbit coupling, by second variation with a local stand-in for r²SCAN's exchange–correlation kernel in the spins' response", "program": "dft", "known_error": "On 20 ferromagnetic metals in our tests, given their measured structures and orders, it had the measured easy direction for 15 and the anisotropy constant within a factor of two for 10, but another order can reverse its sign."}, "notes": ["These values belong to the calculated collinear order, which may well not be the real one, and another order would have others.", "The finest k-mesh has 1,944 points, with 103 empty bands and a smearing of 0.1 eV.", "An element's sites are numbered as they come in the structure.", "The remaining notes are on the crystal's structure and ground state.", "Without a U, r²SCAN can turn an insulating oxide or halide with moments into a metal.", "The magnetic orders were compared without spin–orbit coupling, which is strong on Ir, and can change which is lowest.", "r²SCAN can give a metal moments that are too large, or that the real one lacks, and can choose the wrong order."], "structure": {"cell": {"a": 4.014, "c": 21.484}, "sites": [["Ba", "2a", 0, 0, 0], ["Ba", "4e", 0, 0, 0.1842], ["Ir", "4e", 0, 0, 0.4037], ["O", "2b", 0, 0, 0.5], ["O", "4e", 0, 0, 0.3095], ["O", "8g", 0, 0.5, 0.0958]], "relaxed_in": "r²SCAN", "starting_structure": "a calculated one from the Alexandria database"}, "values": {"anisotropy_constant_MJ_per_m3": null}, "ground_state": {"method": "r²SCAN", "program": "dft", "energy_above_hull_meV_per_atom": 55, "magnetic_order": "antiferromagnetic"}, "notes_on_the_results": {"notes": ["None of the figures below is given as a value, since it is an oxide or a halide that comes out as a metal, which is often false and then spoils the anisotropy.", "Spin–orbit coupling is added to the collinear state by second variation. In r²SCAN the spin moments within atomic spheres are Ir ±0.37, O3 ±0.11 μB.", "The easy axis comes out as c. Spins at right angles to it, along a, cost 0.65 meV per magnetic atom more, so K = 1.21 MJ/m³, to within about 0.71 from the k-points and their smearing.", "Orbital moments within atomic spheres, in second variation, with the spins along c and then along a, and positive where parallel to the atom's spin: Ir 0.106 and 0.078; O2 0.007 and 0.005; O3 0.007 and 0.017 μB.", "In the calculated order, spins are parallel out to 4.01 Å, and opposed in all of the Ir–Ir pairs at 4.14 Å and in none at 5.68 Å. The real crystal's pattern can be another.", "The remaining notes are on the crystal's structure and ground state.", "Spin–orbit coupling takes the ground state's largest spin moment from 0.34 to 0.13 μB."]}, "run_times": {"this_property": ["r²SCAN single point with force-theorem magnetic anisotropy, 2 runs (12 atoms, 243 k-points, spin-polarised): 41 s and 1.8 min (1,944-point k-mesh for the non-self-consistent bands) on 16 vCPUs (AMD EPYC).", "pymatgen, Ewald sums of magnetic dipoles: 1 s on 4 vCPUs (Intel Xeon).", "Together these used 40 vCPU-minutes."]}}